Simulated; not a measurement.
{"formula": "LiCo6P4", "space_group": "P-6m2", "property": "plasma frequency and Fermi velocity", "method": {"name": "r²SCAN", "program": "The DFT code and BoltzTraP2 26.3.1", "known_error": "In our tests on 28 metals, its plasma frequencies missed the measured ones by 13% in the median and were mostly too high, most of all in the magnets Fe and FeSn, at 1.7 and 2.6 times the measured."}, "notes": ["BoltzTraP2 interpolated the bands from 2647 irreducible k-points. The sums over the Fermi surface are at 300 K, without spin–orbit coupling, averaged over magnetic domains. The plasma frequency is Drude's, unscreened. All electrons are taken to have one mean free path λ, which isn't calculated. Correlations that make electrons heavier are left out.", "These are the figures of the magnetic order that is given, and can change much with that order.", "The remaining notes are on the crystal's structure and ground state.", "r²SCAN can give a metal moments that are too large, or that the real one lacks, and can choose the wrong order."], "values": {"plasma_frequency_eV": 1.89, "rms_fermi_velocity_1e5_m_per_s": 2.07, "resistivity_times_mean_free_path_1e-16_ohm_m2": 31.1, "lowest_plasma_frequency_eV": 1.74, "highest_plasma_frequency_eV": 2.15, "resistivity_times_mean_free_path_along_best_axis_1e-16_ohm_m2": 24.2, "resistivity_times_mean_free_path_along_worst_axis_1e-16_ohm_m2": 36.2}, "structure": {"cell": {"a": 6.481, "c": 3.316}, "sites": [["Li", "1a", 0, 0, 0], ["Co", "3j", 0.5359, 0.4641, 0], ["Co", "3k", 0.2006, 0.7994, 0.5], ["P", "1c", "1/3", "2/3", 0], ["P", "3k", 0.8183, 0.1817, 0.5]], "relaxed_in": "r²SCAN", "starting_structure": "a calculated one from the Materials Project"}, "ground_state": {"method": "r²SCAN", "program": "dft", "energy_above_hull_meV_per_atom": 0, "magnetic_order": "antiferromagnetic"}, "notes_on_the_results": {"notes": ["The plasma frequency is 1.74 eV in the ab plane and 2.15 along c, with a root mean square of 1.89.", "The resistivity times λ is 36.2 × 10⁻¹⁶ Ω m² in the ab plane and 24.2 along c, with a harmonic mean of 31.1."]}, "run_times": {"this_property": ["r²SCAN single point with band energies, 17 runs (22 atoms, 512 k-points, spin-polarised): from 78 s (bands at 58 k-points) to 3.0 min (bands at 378 k-points) on 16 vCPUs (AMD EPYC), summing to 43 min.", "BoltzTraP2, band interpolation and Boltzmann transport, 5 runs (22 atoms): from 5 s (14 bands, 58 irreducible k-points) to 32 s (16 bands, 2,647 irreducible k-points) on 4 vCPUs (AMD EPYC), summing to 56 s.", "Together these used 11 vCPU-hours."]}}